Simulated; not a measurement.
{"series": "A free film of polar orthorhombic (Pca2₁) HfO2 with (011) faces, 8 layers of cations thick, at its crystal's own lattice, with n × (OH⁻ added on the polarisation's positive face and H⁺ added on its negative one) in the cell", "what_changes": "the number n", "about": "These values are gathered from the members' own records, and the series may have further members that aren't given here. A pair of members is compared in the methods that have both. The methods disagree on it if two put it in opposite orders, each by more than any stated margin, and it's otherwise too close to tell if one is within that margin. Signs are counted likewise. A percentage is null where the mean size is within the margin. Agreement between methods doesn't show that they're right.", "quantities": [{"quantity": "the film's energy over the compound's usual crystal, against free H2O at 0 K, in meV per cation", "methods_and_checks": ["Single points, in VASP unless another code is named, on r²SCAN+rVV10 structures that the learned potential PET-MAD searched, at 0 K with static nuclei. One-shot HSE06 is HSE06's energy and levels on r²SCAN+rVV10's orbitals, without self-consistency. It hasn't been checked against measurements. A search with twice the effort, from another seed, found a lower form, by over 0.02 J/m², in 3 of 34 films with an ending or moved ions that keep their phase. The largest gain was 0.09 J/m², or 8% of their mean surface energy. The records give the forms so found, but a film with no such start may have missed as much."], "members": [{"member": "n = 1", "note": "The bare film that its change counts from is only metastable, 0.36 J/m² over one that has left the phase, in r²SCAN+rVV10.", "r²SCAN+rVV10": 471.8, "r²SCAN": 421.6, "PBEsol": 392.3, "LDA": 427.3, "one-shot HSE06": 400.0, "HSE06": 399.2}, {"member": "n = 2", "note": "A film that we count as having left this phase is 0.10 J/m² lower in r²SCAN+rVV10. Its faces have over 11 μC/cm² of uncancelled charge. Any faces with which it leaves its phase are passed over, so its faces needn't be those that it has at other thicknesses. The bare film that its change counts from is only metastable, 0.36 J/m² over one that has left the phase, in r²SCAN+rVV10. It seems to have split into two opposed polar domains, so no shift is given.", "r²SCAN+rVV10": 418.6, "r²SCAN": 393.3, "PBEsol": 361.7, "LDA": 356.2, "one-shot HSE06": 399.7, "HSE06": 399.3}], "agreement": {"margin": 3.0, "all methods": {"on_each_member's_sign": {"agree": 2, "disagree": 0}, "on_each_pair's_order": {"agree": 0, "disagree": 0, "too_close_to_tell": 1}}, "r²SCAN against r²SCAN+rVV10": {"on_each_member's_sign": {"agree": 2, "disagree": 0}, "on_each_pair's_order": {"agree": 1, "disagree": 0}, "mean_difference": -37.8, "mean_absolute_difference_as_percent_of_the_mean_size": 8.5, "mean_absolute_difference_in_changes_between_members_as_percent_of_their_mean_size": 46.8}, "PBEsol against r²SCAN+rVV10": {"on_each_member's_sign": {"agree": 2, "disagree": 0}, "on_each_pair's_order": {"agree": 1, "disagree": 0}, "mean_difference": -68.2, "mean_absolute_difference_as_percent_of_the_mean_size": 15.3, "mean_absolute_difference_in_changes_between_members_as_percent_of_their_mean_size": 42.5}, "LDA against r²SCAN+rVV10": {"on_each_member's_sign": {"agree": 2, "disagree": 0}, "on_each_pair's_order": {"agree": 1, "disagree": 0}, "mean_difference": -53.5, "mean_absolute_difference_as_percent_of_the_mean_size": 12.0, "mean_absolute_difference_in_changes_between_members_as_percent_of_their_mean_size": 33.6}, "one-shot HSE06 against r²SCAN+rVV10": {"on_each_member's_sign": {"agree": 2, "disagree": 0}, "on_each_pair's_order": {"agree": 0, "disagree": 0, "too_close_to_tell": 1}, "mean_difference": -45.4, "mean_absolute_difference_as_percent_of_the_mean_size": 10.2, "mean_absolute_difference_in_changes_between_members_as_percent_of_their_mean_size": 99.4}, "HSE06 against r²SCAN+rVV10": {"on_each_member's_sign": {"agree": 2, "disagree": 0}, "on_each_pair's_order": {"agree": 0, "disagree": 0, "too_close_to_tell": 1}, "mean_difference": -46.0, "mean_absolute_difference_as_percent_of_the_mean_size": 10.3, "mean_absolute_difference_in_changes_between_members_as_percent_of_their_mean_size": 100.2}}}, {"quantity": "the film's gap, in eV", "methods_and_checks": ["Single points, in VASP unless another code is named, on r²SCAN+rVV10 structures that the learned potential PET-MAD searched, at 0 K with static nuclei. One-shot HSE06 is HSE06's energy and levels on r²SCAN+rVV10's orbitals, without self-consistency. The crystals' ionisation energies in HSE06, one-shot or self-consistent, against 9 from photoemission on oxides and GaN: 7% off on average (our mark is 10%), and 3 are too large in size; the changes between them are 71% off (mark 50%), and 24 of 27 go the right way. This missed our marks. A search with twice the effort, from another seed, found a lower form, by over 0.02 J/m², in 3 of 34 films with an ending or moved ions that keep their phase. The largest gain was 0.09 J/m², or 8% of their mean surface energy. The records give the forms so found, but a film with no such start may have missed as much. With hydrogen on the faces, the levels depend on which of several nearly tied arrangements is lowest. In 33 of our first 94 watered films with several forms, those within 0.1 eV of each other differed by over 0.5 eV in the vacuum's step, and by up to 1.9 eV, or 30% of an ionisation energy. One-shot gaps are wider than self-consistent ones by 10% in TiO2, 32% in CeO2, and within 5% of them in our other compounds that had both."], "members": [{"member": "n = 1", "note": "The bare film that its change counts from is only metastable, 0.36 J/m² over one that has left the phase, in r²SCAN+rVV10.", "r²SCAN+rVV10": 4.07, "one-shot HSE06": 5.16, "HSE06": 4.92}, {"member": "n = 2", "note": "A film that we count as having left this phase is 0.10 J/m² lower in r²SCAN+rVV10. Its faces have over 11 μC/cm² of uncancelled charge. Any faces with which it leaves its phase are passed over, so its faces needn't be those that it has at other thicknesses. The bare film that its change counts from is only metastable, 0.36 J/m² over one that has left the phase, in r²SCAN+rVV10. It seems to have split into two opposed polar domains, so no shift is given.", "r²SCAN+rVV10": 4.16, "one-shot HSE06": 5.03, "HSE06": 4.84}], "agreement": {"margin": 0.05, "all methods": {"on_each_member's_sign": {"agree": 2, "disagree": 0}, "on_each_pair's_order": {"agree": 0, "disagree": 1}}, "one-shot HSE06 against r²SCAN+rVV10": {"on_each_member's_sign": {"agree": 2, "disagree": 0}, "on_each_pair's_order": {"agree": 0, "disagree": 1}, "mean_difference": 0.98, "mean_absolute_difference_as_percent_of_the_mean_size": 23.8, "mean_absolute_difference_in_changes_between_members_as_percent_of_their_mean_size": 244.4}, "HSE06 against r²SCAN+rVV10": {"on_each_member's_sign": {"agree": 2, "disagree": 0}, "on_each_pair's_order": {"agree": 0, "disagree": 1}, "mean_difference": 0.765, "mean_absolute_difference_as_percent_of_the_mean_size": 18.6, "mean_absolute_difference_in_changes_between_members_as_percent_of_their_mean_size": 188.9}}}, {"quantity": "the energy of the change from the bare film, against free H2O at 0 K, in eV for each pair of charges", "methods_and_checks": ["Single points, in VASP unless another code is named, on r²SCAN+rVV10 structures that the learned potential PET-MAD searched, at 0 K with static nuclei. One-shot HSE06 is HSE06's energy and levels on r²SCAN+rVV10's orbitals, without self-consistency. It hasn't been checked against measurements. A search with twice the effort, from another seed, found a lower form, by over 0.02 J/m², in 3 of 34 films with an ending or moved ions that keep their phase. The largest gain was 0.09 J/m², or 8% of their mean surface energy. The records give the forms so found, but a film with no such start may have missed as much."], "members": [{"member": "n = 1", "note": "The bare film that its change counts from is only metastable, 0.36 J/m² over one that has left the phase, in r²SCAN+rVV10.", "r²SCAN+rVV10": -3.163, "r²SCAN": -2.995, "PBEsol": -2.81, "LDA": -3.119, "one-shot HSE06": -2.773, "HSE06": -2.761}, {"member": "n = 2", "note": "A film that we count as having left this phase is 0.10 J/m² lower in r²SCAN+rVV10. Its faces have over 11 μC/cm² of uncancelled charge. Any faces with which it leaves its phase are passed over, so its faces needn't be those that it has at other thicknesses. The bare film that its change counts from is only metastable, 0.36 J/m² over one that has left the phase, in r²SCAN+rVV10. It seems to have split into two opposed polar domains, so no shift is given.", "r²SCAN+rVV10": -2.007, "r²SCAN": -1.723, "PBEsol": -1.65, "LDA": -2.128, "one-shot HSE06": -1.389, "HSE06": -1.379}], "agreement": {"margin": 0.03, "all methods": {"on_each_member's_sign": {"agree": 2, "disagree": 0}, "on_each_pair's_order": {"agree": 1, "disagree": 0}}, "r²SCAN against r²SCAN+rVV10": {"on_each_member's_sign": {"agree": 2, "disagree": 0}, "on_each_pair's_order": {"agree": 1, "disagree": 0}, "mean_difference": 0.226, "mean_absolute_difference_as_percent_of_the_mean_size": 8.7, "mean_absolute_difference_in_changes_between_members_as_percent_of_their_mean_size": 10.0}, "PBEsol against r²SCAN+rVV10": {"on_each_member's_sign": {"agree": 2, "disagree": 0}, "on_each_pair's_order": {"agree": 1, "disagree": 0}, "mean_difference": 0.355, "mean_absolute_difference_as_percent_of_the_mean_size": 13.7, "mean_absolute_difference_in_changes_between_members_as_percent_of_their_mean_size": 0.3}, "LDA against r²SCAN+rVV10": {"on_each_member's_sign": {"agree": 2, "disagree": 0}, "on_each_pair's_order": {"agree": 1, "disagree": 0}, "mean_difference": -0.0385, "mean_absolute_difference_as_percent_of_the_mean_size": 3.2, "mean_absolute_difference_in_changes_between_members_as_percent_of_their_mean_size": 14.3}, "one-shot HSE06 against r²SCAN+rVV10": {"on_each_member's_sign": {"agree": 2, "disagree": 0}, "on_each_pair's_order": {"agree": 1, "disagree": 0}, "mean_difference": 0.504, "mean_absolute_difference_as_percent_of_the_mean_size": 19.5, "mean_absolute_difference_in_changes_between_members_as_percent_of_their_mean_size": 19.7}, "HSE06 against r²SCAN+rVV10": {"on_each_member's_sign": {"agree": 2, "disagree": 0}, "on_each_pair's_order": {"agree": 1, "disagree": 0}, "mean_difference": 0.515, "mean_absolute_difference_as_percent_of_the_mean_size": 19.9, "mean_absolute_difference_in_changes_between_members_as_percent_of_their_mean_size": 19.6}}}, {"quantity": "the vacuum's level beside the polarisation's negative face, over that beside its positive one, in eV", "methods_and_checks": ["Single points, in VASP unless another code is named, on r²SCAN+rVV10 structures that the learned potential PET-MAD searched, at 0 K with static nuclei. One-shot HSE06 is HSE06's energy and levels on r²SCAN+rVV10's orbitals, without self-consistency. It hasn't been checked against measurements. A search with twice the effort, from another seed, found a lower form, by over 0.02 J/m², in 3 of 34 films with an ending or moved ions that keep their phase. The largest gain was 0.09 J/m², or 8% of their mean surface energy. The records give the forms so found, but a film with no such start may have missed as much. With hydrogen on the faces, the levels depend on which of several nearly tied arrangements is lowest. In 33 of our first 94 watered films with several forms, those within 0.1 eV of each other differed by over 0.5 eV in the vacuum's step, and by up to 1.9 eV, or 30% of an ionisation energy."], "members": [{"member": "n = 1", "note": "The bare film that its change counts from is only metastable, 0.36 J/m² over one that has left the phase, in r²SCAN+rVV10.", "r²SCAN+rVV10": -1.31, "r²SCAN": -1.33, "PBEsol": -1.17, "LDA": -1.11}, {"member": "n = 2", "note": "A film that we count as having left this phase is 0.10 J/m² lower in r²SCAN+rVV10. Its faces have over 11 μC/cm² of uncancelled charge. Any faces with which it leaves its phase are passed over, so its faces needn't be those that it has at other thicknesses. The bare film that its change counts from is only metastable, 0.36 J/m² over one that has left the phase, in r²SCAN+rVV10. It seems to have split into two opposed polar domains, so no shift is given.", "r²SCAN+rVV10": -0.7, "r²SCAN": -0.71, "PBEsol": -0.66, "LDA": -0.67}], "agreement": {"margin": 0.05, "all methods": {"on_each_member's_sign": {"agree": 2, "disagree": 0}, "on_each_pair's_order": {"agree": 1, "disagree": 0}}, "r²SCAN against r²SCAN+rVV10": {"on_each_member's_sign": {"agree": 2, "disagree": 0}, "on_each_pair's_order": {"agree": 1, "disagree": 0}, "mean_difference": -0.015, "mean_absolute_difference_as_percent_of_the_mean_size": 1.5, "mean_absolute_difference_in_changes_between_members_as_percent_of_their_mean_size": 1.6}, "PBEsol against r²SCAN+rVV10": {"on_each_member's_sign": {"agree": 2, "disagree": 0}, "on_each_pair's_order": {"agree": 1, "disagree": 0}, "mean_difference": 0.09, "mean_absolute_difference_as_percent_of_the_mean_size": 9.0, "mean_absolute_difference_in_changes_between_members_as_percent_of_their_mean_size": 16.4}, "LDA against r²SCAN+rVV10": {"on_each_member's_sign": {"agree": 2, "disagree": 0}, "on_each_pair's_order": {"agree": 1, "disagree": 0}, "mean_difference": 0.115, "mean_absolute_difference_as_percent_of_the_mean_size": 11.4, "mean_absolute_difference_in_changes_between_members_as_percent_of_their_mean_size": 27.9}}}]}